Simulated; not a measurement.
{"formula": "Cs2RbTl3Br6", "space_group": "C2/m", "property": "spin–orbit splittings at the band edges", "method": {"name": "r²SCAN with spin–orbit coupling", "program": "dft", "known_error": "In our tests on 11 semiconductors with no atom heavier than tellurium, r²SCAN's split-off energies were typically 5% under the measured ones (in Carrier and Wei, arXiv:cond-mat/0403409), while its gaps are usually too narrow, and its spin splittings have had only one test against measurement (Sakano et al., arXiv:1205.3005)."}, "notes": ["The bands, and so the gap, were made self-consistent with spin–orbit coupling, with no atom moved.", "The crystal has an inversion, which with time reversal keeps every level twofold, so no band's spins are split.", "Coordinates of k are in the reciprocal axes of the conventional cell.", "The remaining notes are on the crystal's structure and ground state.", "Without spin–orbit coupling, the gap in r²SCAN+rVV10 of a halide of Tl or Pb is typically about 10% too narrow.", "With spin–orbit coupling a gap in r²SCAN+rVV10 is usually too narrow, so it needn't be nearer the real one than the gap without."], "structure": {"cell": {"a": 21.026, "b": 4.844, "c": 9.681, "beta": 102.41}, "sites": [["Cs", "4i", 0.3337, 0, 0.6738], ["Rb", "2a", 0, 0, 0], ["Tl", "2c", 0, 0, 0.5], ["Tl", "4i", 0.333, 0, 0.17], ["Br", "4i", 0.1605, 0, 0.5903], ["Br", "4i", 0.1656, 0, 0.0597], ["Br", "4i", 0.4931, 0, 0.2509]], "relaxed_in": "r²SCAN+rVV10", "starting_structure": "a calculated one from the Alexandria database"}, "values": {"r²SCAN_gap_without_the_coupling_eV": 3.58, "r²SCAN_gap_with_the_coupling_eV": 3.35, "valence_top_at": "zone-boundary point k = (0.5, 0.5, −0.5)", "conduction_bottom_at": "zone-boundary point k = (1, 0, −0.5)", "valence_spin_splitting_meV": 0, "valence_spin_splitting_coefficient_α_eV_Å": 0, "conduction_spin_splitting_meV": 0, "conduction_spin_splitting_coefficient_α_eV_Å": 0}, "ground_state": {"method": "r²SCAN+rVV10", "program": "dft", "energy_above_hull_meV_per_atom": 42, "magnetic_order": "none"}, "notes_on_the_results": {"notes": ["Without the coupling, the valence edge at the zone-boundary point k = (0.5, 0.5, −0.5) has three levels within 212 meV. With it, the second pair of levels there lies 25 meV lower than the first, and the third 212 meV lower. The closest fit to one threefold level has a split-off energy of 21 meV. That doesn't count as a value, since unrelated levels can fit so small an energy by chance.", "Without the coupling, the conduction edge isn't a threefold level that lies clear of the other bands, so it gets no split-off energy."]}, "run_times": {"this_property": ["r²SCAN single point, 2 runs (12 atoms): 11 s (25 k-points) and 25 s (96 k-points) on 4 vCPUs (Intel Xeon).", "r²SCAN single point with band energies, 2 runs (12 atoms, 25 k-points): 9 s (bands at 55 k-points) and 16 s (bands at 56 k-points) on 16 vCPUs (Intel Xeon).", "r²SCAN+SOC single point with band energies (12 atoms, 25 k-points, with a search for the band edges over many further k-points): 26 s on 16 vCPUs (Intel Xeon).", "Together these used 16 vCPU-minutes."]}}